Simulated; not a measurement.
{"formula": "Na3Mn3CrS8", "space_group": "R-3m", "property": "Bader charges", "method": {"name": "r²SCAN, with Bader's analysis of the density", "program": "our DFT code", "known_error": "In our tests on over 100 crystals, our DFT code's and VASP's mean charges of an element differed by 0.01 e in the median, and by about 0.3 e at most, in perchlorates, where our DFT code's match a calculation with all the electrons."}, "notes": ["Sites are numbered by element in the order of the structure's list, and are given only where an element's atoms differ by 0.05 e or more.", "A Bader charge is not an oxidation state: in a salt it's usually smaller, and in an alloy it also counts how the atoms share the space.", "Our own script averages the atoms' charges, and gives any maximum of the density on a bond between two like atoms of a non-metal or metalloid to those atoms.", "Electrons between the atoms, as in an electride, count as an atom's unless the density has a maximum there.", "The remaining notes are on the crystal's structure and ground state.", "Without a U, r²SCAN can turn an insulating sulfide or selenide with moments into a metal, as r²SCAN did GaV₄S₈ in our tests, though most such metals had no gap in HSE06 either.", "r²SCAN can give a metal moments that are too large, or that the real one lacks, and can choose the wrong order."], "structure": {"cell": {"a": 7.051, "c": 19.925}, "sites": [["Na", "9d", 0.5, 0, 0.5], ["Mn", "9e", 0.5, 0, 0], ["Cr", "3a", 0, 0, 0], ["S", "6c", 0, 0, 0.2637], ["S", "18h", 0.1671, 0.8329, 0.0652]], "relaxed_in": "r²SCAN", "starting_structure": "a calculated one from the Alexandria database"}, "values": {"mean_charges_e": {"Na": 0.85, "Mn": 1.37, "Cr": 1.42, "S": -1.01}, "charges_of_unlike_sites_e": {"S1": -1.08, "S2": -0.99}, "mean_basin_volumes_Å3": {"Na": 9.3, "Mn": 9.7, "Cr": 9.6, "S": 27.3}}, "ground_state": {"method": "r²SCAN", "program": "our DFT code", "energy_above_hull_meV_per_atom": 26, "magnetic_order": "ferromagnetic"}, "run_times": {"this_property": ["Our DFT code, r²SCAN single point with Bader charges (15 atoms, 400 k-points, spin-polarised): 26 s on 16 vCPUs (AMD EPYC)."]}}